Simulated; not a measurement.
{"material": "amorphous SiO₂/largely crystalline HfO₂ with an oxide layer of V, at 10.9×10¹⁴ cations/cm²", "family": "thinner and thicker dipole layers between amorphous silica and largely crystalline hafnia", "design": {"dopant": "V", "codopant": null, "share": 50, "cations": 12}, "added_cations_1e14_per_cm2": {"V": 10.88}, "method": "Learned potentials made this structure. NEP89 quenched the two films, and PET-MAD relaxed them, and then, with every mass set to 25 u, melted the middle of the stack at 5000 K, held it at 3200 K for 4.5 ps, cooled it to 1400 K in 9 ps and then to 100 K, and relaxed it. r²SCAN at 500 eV (PAW, Γ point, dipole correction) then relaxed it for up to 12 steps, towards 0.12 eV/Å. Atoms tagged 0 stayed where the potentials put them, and those tagged 2 moved as one body. The undoped stacks' and crystalline oxides' values were calculated beforehand in the DFT code, with the same PAW files. A threshold shift is the vacuum step of a blank, which is the same stack with a layer of HfO₂, less this stack's. Each film's order is measured by the strongest Bragg peak of its outermost 12 cations, which is 1 in a perfect crystal. With only that many atoms, even a glass has a sizeable peak by chance. They are mostly atoms that are held during the melt, so either film can be less ordered nearer the layer. A cell counts only if a chain of bonds to oxygen joins the silica to the hafnia. By our own rule, a bond is within 1.25 times the sum of two covalent radii, or 3.1 Å for Ag, Cd, Hg, Tl, Pb, Bi and Po. This test wasn't applied to the blank's cells, or to those of the check against measurements. The blank's layer has as many cations as this one. What HSE06 adds to the blank is taken from a blank with eight.", "check_against_measurements": "At this dose the method failed its check. With La, Al and Y, mean shifts from the blank were 0.37 V off, where predicting no shift gives 0.29, though the three came out in the measured order. From the stack with no layer, which wasn't the check's zero, they were 0.20 V off. The measured values were interpolated or scaled from other doses, and the other elements and quantities are unchecked at this one. No measured shift was compared for V.", "limits": "There is no silicon channel, gate metal or fixed charge, and the layer was put at the interface by hand. The potentials have no explicit long-range electrostatics. PET-MAD's energies favour large dipoles more than r²SCAN's do, so it probably exaggerates differences between layers. The slab's free faces can set its gap. The melt's height is fixed by an assumed volume for each oxide, which the added thickness mostly repeats.", "zero_of_the_shifts": "The blank only adds HfO₂ to HfO₂, which should shift nothing, yet its vacuum step lies 0.41 ± 0.05 V from that of the stack with no layer, for an unknown cause. So the zero of these shifts is unsure by about that much, and those from the blank were mostly more negative than the measured ones.", "threshold_shift_of_all_cells_V": {"mean": -0.652, "standard_error": 0.079, "cells": 111, "mean_from_the_stack_with_no_layer": -0.259}, "r2SCAN": {"vacuum_step_hafnia_less_silica_eV": -0.748, "slab_gap_eV": 1.779, "highest_filled_state_shares": {"O": 0.96, "Si": 0.0, "Hf": 0.04, "V": 0.0}, "lowest_empty_state_shares": {"O": 0.23, "Si": 0.0, "Hf": 0.0, "V": 0.76}, "threshold_shift_V": -1.091, "largest_force_left_eV_per_angstrom": 0.091, "dopants": {"V": {"effective_coordination_number": 3.81, "oxygen_bond_angstrom": 1.717, "share_of_its_oxygens_on_Si": 0.15, "share_of_its_oxygens_on_Hf": 0.52}}, "strongest_Bragg_peak_of_the_outermost": {"Hf": 1.0, "Si": 0.6}, "fewest_bonds_to_cut_to_part_the_films": 4, "Si_O_Si_bridges": 45, "oxygens_on_one_Si": 6, "O_O_bonds": 0}, "structure_from_the_learned_potentials": {"cell_angstrom": [10.5, 10.5, 32.0], "elements": "O O O O O Si Si O O O O O O O Si O O Si O O O Si Si Si Si O O Si O O O Si O Si O O O O O O O Si O O O Si O Si O O Si Si O O Si O Si O O Si Si O O O Si O Si O O Si O Si O O O O Hf Hf O Hf Hf O O O O O O O O Hf O O Hf Hf O Hf O Hf Hf O O O Hf O Hf Hf O Hf O Hf O O O O Hf O Hf Hf O Hf O Hf O Hf O O O O O O O O O O O O O O O Hf Hf Hf O O O O O O O V V O O O O V O O O O O O V V O O O V V O O O O V V V O V O O O O O O V O", "tags": "000100001100000111100001011101001111100100100110101111101101001110011110211212212211111222212122211111211222112122121222111211122212112221212112111111111111111111111111111111111111111111", "positions_angstrom": [[8.595, 2.858, 5.331], [7.49, 2.323, 7.641], [4.572, 2.184, 7.925], [5.073, 6.71, 11.923], [8.938, 7.068, 8.582], [7.246, 3.088, 6.232], [4.482, 1.883, 6.336], [7.182, 4.684, 6.514], [6.194, 2.447, 10.193], [4.96, 0.162, 9.469], [0.291, 10.341, 7.995], [3.583, 8.041, 5.879], [9.866, 8.601, 6.289], [5.073, 6.066, 6.443], [10.054, 2.414, 5.933], [0.324, 6.191, 18.915], [1.582, 6.872, 14.647], [4.928, 1.764, 9.433], [2.577, 10.11, 10.595], [5.875, 2.416, 5.652], [7.478, 7.368, 6.481], [3.532, 6.531, 6.483], [8.811, 2.454, 8.563], [5.606, 8.079, 11.245], [6.568, 6.095, 7.018], [8.944, 3.682, 9.613], [2.299, 6.037, 12.157], [3.333, 3.634, 10.934], [2.935, 6.519, 8.004], [3.572, 4.778, 9.809], [10.207, 0.818, 5.595], [3.209, 9.513, 6.467], [4.196, 4.242, 12.168], [9.974, 9.263, 11.905], [4.407, 0.916, 14.994], [6.93, 0.127, 14.348], [8.998, 1.138, 9.472], [2.65, 5.409, 5.669], [6.499, 6.269, 8.639], [7.824, 3.445, 12.0], [4.184, 0.282, 6.091], [2.167, 3.931, 6.21], [1.095, 5.708, 9.861], [8.343, 9.506, 8.108], [10.048, 2.59, 7.543], [7.679, 6.792, 9.611], [3.686, 2.193, 10.377], [9.527, 10.202, 9.005], [8.023, 5.77, 10.78], [0.786, 3.398, 5.507], [3.894, 5.812, 12.541], [2.177, 10.322, 12.157], [9.807, 9.285, 10.301], [4.398, 8.316, 10.198], [1.132, 5.13, 11.398], [2.064, 4.099, 7.845], [3.721, 9.61, 9.552], [7.418, 0.831, 11.822], [1.741, 9.798, 5.871], [8.763, 4.383, 11.066], [8.673, 8.107, 7.313], [3.147, 9.31, 8.069], [0.151, 7.874, 12.458], [5.898, 9.215, 12.373], [7.185, 10.101, 12.842], [3.262, 2.797, 5.806], [2.335, 5.307, 8.915], [7.011, 8.019, 10.431], [4.126, 5.964, 14.138], [6.735, 2.278, 11.738], [8.593, 9.321, 12.728], [0.245, 10.005, 6.405], [3.967, 2.669, 26.602], [2.228, 1.162, 22.064], [0.035, 9.634, 23.007], [1.525, 2.668, 26.663], [1.273, 9.852, 21.303], [2.674, 4.418, 26.237], [9.174, 7.917, 24.648], [8.813, 0.626, 22.564], [0.086, 6.167, 25.138], [9.215, 9.673, 26.599], [5.122, 3.87, 20.786], [2.247, 4.178, 21.969], [8.033, 9.228, 22.437], [5.357, 9.672, 23.036], [3.4, 6.325, 21.064], [9.214, 2.672, 26.601], [6.773, 2.67, 26.656], [2.673, 0.917, 26.236], [6.454, 0.92, 24.838], [0.055, 6.092, 23.008], [7.92, 4.419, 26.23], [0.859, 2.64, 21.508], [1.525, 9.666, 26.661], [0.088, 2.669, 25.133], [9.177, 0.926, 24.645], [4.923, 1.3, 18.548], [4.219, 0.723, 22.352], [6.792, 2.434, 19.129], [1.779, 10.245, 16.859], [9.149, 6.674, 20.678], [2.674, 7.916, 26.239], [5.844, 4.141, 15.466], [9.042, 4.738, 22.521], [5.336, 6.17, 25.128], [6.45, 4.42, 24.839], [7.921, 7.919, 26.231], [7.624, 2.306, 16.198], [4.178, 4.58, 22.394], [3.926, 0.92, 24.651], [5.881, 7.956, 20.72], [6.774, 6.17, 26.654], [3.967, 9.672, 26.608], [9.602, 7.837, 22.404], [3.925, 7.924, 24.652], [4.006, 7.984, 20.075], [7.923, 0.92, 26.228], [1.202, 0.919, 24.847], [0.089, 9.667, 25.132], [1.086, 7.757, 21.394], [6.4, 7.891, 22.552], [5.284, 6.171, 23.027], [5.336, 2.669, 25.13], [10.13, 5.841, 16.315], [4.928, 1.262, 20.537], [2.946, 1.942, 18.047], [1.2, 4.42, 24.851], [1.527, 6.167, 26.669], [3.97, 6.17, 26.605], [10.224, 0.913, 21.227], [6.775, 9.67, 26.656], [8.02, 7.784, 18.577], [7.205, 1.472, 21.848], [9.172, 4.425, 24.646], [3.923, 4.424, 24.649], [9.215, 6.169, 26.61], [9.983, 2.754, 23.007], [1.202, 7.914, 24.85], [6.907, 3.924, 17.409], [5.336, 9.67, 25.133], [1.418, 5.835, 20.827], [4.876, 2.651, 22.985], [6.452, 7.921, 24.84], [9.834, 9.033, 20.253], [2.594, 9.045, 13.099], [0.55, 10.46, 12.242], [6.879, 5.941, 16.783], [7.965, 6.522, 22.783], [9.544, 7.644, 19.343], [4.088, 1.906, 13.821], [5.056, 7.253, 18.371], [1.772, 3.627, 11.352], [0.314, 9.262, 14.959], [5.565, 2.201, 12.876], [7.326, 0.665, 15.999], [8.95, 4.126, 17.855], [10.355, 1.066, 17.401], [10.355, 8.581, 17.616], [2.88, 1.155, 12.786], [1.467, 10.475, 19.395], [4.16, 9.885, 18.54], [1.247, 1.283, 18.387], [1.211, 8.182, 13.876], [3.634, 8.386, 16.178], [7.62, 3.91, 21.382], [10.403, 4.406, 21.037], [6.478, 2.785, 20.818], [3.003, 9.046, 17.471], [2.655, 4.602, 19.266], [4.874, 3.25, 17.762], [6.184, 0.374, 17.199], [10.118, 4.838, 11.864], [4.297, 4.682, 15.29], [6.608, 6.65, 18.291], [10.416, 4.958, 17.579], [3.601, 5.198, 16.764], [10.479, 9.84, 16.603], [3.29, 9.48, 21.306], [8.688, 10.183, 16.308], [2.491, 7.88, 18.646], [6.701, 5.203, 19.114], [3.38, 3.325, 14.685], [0.819, 2.499, 19.464], [2.986, 3.869, 17.862], [1.375, 3.874, 17.15]]}, "structure_after_r2SCAN": {"cell_angstrom": [10.5, 10.5, 32.0], "elements": "O O O O O Si Si O O O O O O O Si O O Si O O O Si Si Si Si O O Si O O O Si O Si O O O O O O O Si O O O Si O Si O O Si Si O O Si O Si O O Si Si O O O Si O Si O O Si O Si O O O O Hf Hf O Hf Hf O O O O O O O O Hf O O Hf Hf O Hf O Hf Hf O O O Hf O Hf Hf O Hf O Hf O O O O Hf O Hf Hf O Hf O Hf O Hf O O O O O O O O O O O O O O O Hf Hf Hf O O O O O O O V V O O O O V O O O O O O V V O O O V V O O O O V V V O V O O O O O O V O", "tags": "000100001100000111100001011101001111100100100110101111101101001110011110211212212211111222212122211111211222112122121222111211122212112221212112111111111111111111111111111111111111111111", "positions_angstrom": [[8.595, 2.858, 5.331], [7.49, 2.323, 7.641], [4.572, 2.184, 7.925], [5.056, 6.696, 12.032], [8.938, 7.068, 8.582], [7.246, 3.088, 6.232], [4.482, 1.883, 6.336], [7.182, 4.684, 6.514], [6.245, 2.315, 10.187], [4.949, 0.107, 9.464], [0.291, 10.341, 7.995], [3.583, 8.041, 5.879], [9.866, 8.601, 6.289], [5.073, 6.066, 6.443], [10.054, 2.414, 5.933], [0.48, 5.662, 19.136], [1.627, 6.718, 14.629], [4.941, 1.709, 9.422], [2.556, 10.015, 10.599], [5.875, 2.416, 5.652], [7.478, 7.368, 6.481], [3.532, 6.531, 6.483], [8.811, 2.454, 8.563], [5.59, 8.028, 11.286], [6.568, 6.095, 7.018], [8.946, 3.682, 9.605], [2.346, 5.933, 12.231], [3.367, 3.609, 10.911], [2.935, 6.519, 8.004], [3.581, 4.756, 9.787], [10.207, 0.818, 5.595], [3.209, 9.513, 6.467], [4.263, 4.174, 12.136], [9.987, 9.132, 11.882], [4.464, 0.605, 14.89], [7.064, -0.066, 14.401], [9.001, 1.136, 9.473], [2.65, 5.409, 5.669], [6.499, 6.269, 8.639], [7.822, 3.398, 11.981], [4.184, 0.282, 6.091], [2.167, 3.931, 6.21], [1.127, 5.703, 9.904], [8.343, 9.506, 8.108], [10.048, 2.59, 7.543], [7.683, 6.772, 9.619], [3.717, 2.163, 10.367], [9.527, 10.202, 9.005], [8.051, 5.749, 10.782], [0.786, 3.398, 5.507], [3.944, 5.701, 12.636], [2.168, 10.195, 12.167], [9.822, 9.256, 10.281], [4.397, 8.258, 10.217], [1.163, 5.079, 11.43], [2.064, 4.099, 7.845], [3.718, 9.55, 9.561], [7.529, 0.766, 11.897], [1.741, 9.798, 5.871], [8.774, 4.352, 11.074], [8.673, 8.107, 7.313], [3.147, 9.31, 8.069], [0.184, 7.737, 12.4], [5.897, 9.205, 12.373], [7.242, 9.994, 12.856], [3.262, 2.797, 5.806], [2.335, 5.307, 8.915], [6.992, 7.968, 10.46], [4.219, 5.7, 14.234], [6.783, 2.179, 11.736], [8.594, 9.136, 12.681], [0.245, 10.005, 6.405], [4.094, 2.059, 26.814], [2.375, 0.576, 22.259], [0.173, 9.067, 23.206], [1.652, 2.058, 26.875], [1.411, 9.283, 21.474], [2.802, 3.808, 26.449], [9.302, 7.308, 24.86], [8.97, 0.039, 22.764], [0.213, 5.557, 25.35], [9.343, 9.063, 26.81], [5.29, 3.302, 21.006], [2.385, 3.578, 22.184], [8.186, 8.63, 22.614], [5.492, 9.065, 23.238], [3.498, 5.74, 21.285], [9.342, 2.062, 26.813], [6.901, 2.06, 26.868], [2.801, 0.308, 26.448], [6.582, 0.31, 25.049], [0.218, 5.474, 23.188], [8.048, 3.81, 26.442], [1.0, 2.052, 21.723], [1.652, 9.056, 26.873], [0.215, 2.06, 25.344], [9.304, 0.316, 24.857], [5.054, 0.796, 18.716], [4.37, 0.13, 22.531], [6.928, 1.899, 19.3], [1.896, 9.686, 17.001], [9.31, 6.164, 20.889], [2.801, 7.307, 26.45], [5.89, 3.769, 15.59], [9.166, 4.131, 22.741], [5.463, 5.56, 25.34], [6.577, 3.81, 25.051], [8.048, 7.309, 26.442], [7.796, 1.913, 16.356], [4.318, 3.973, 22.613], [4.054, 0.31, 24.863], [6.004, 7.336, 20.938], [6.901, 5.56, 26.866], [4.094, 9.062, 26.82], [9.748, 7.254, 22.642], [4.053, 7.314, 24.863], [4.132, 7.371, 20.29], [8.051, 0.31, 26.44], [1.33, 0.309, 25.059], [0.217, 9.058, 25.344], [1.22, 7.199, 21.646], [6.543, 7.289, 22.764], [5.42, 5.566, 23.233], [5.464, 2.06, 25.341], [10.39, 5.371, 16.5], [5.074, 0.706, 20.717], [3.099, 1.425, 18.196], [1.328, 3.81, 25.063], [1.654, 5.557, 26.881], [4.097, 5.56, 26.817], [10.371, 0.331, 21.408], [6.902, 9.061, 26.868], [8.196, 7.24, 18.775], [7.363, 0.878, 22.02], [9.299, 3.816, 24.858], [4.05, 3.814, 24.86], [9.343, 5.559, 26.822], [10.117, 2.135, 23.213], [1.33, 7.304, 25.061], [7.028, 3.456, 17.569], [5.463, 9.061, 25.345], [1.507, 5.263, 21.134], [5.013, 2.046, 23.19], [6.579, 7.311, 25.051], [10.066, 8.502, 20.365], [2.605, 8.924, 13.108], [0.546, 10.32, 12.285], [7.023, 5.445, 16.977], [8.118, 5.911, 22.993], [9.733, 7.09, 19.525], [4.138, 1.679, 13.795], [5.209, 6.768, 18.559], [1.808, 3.583, 11.33], [0.345, 9.028, 14.99], [5.588, 2.075, 12.846], [7.449, 0.287, 16.097], [9.094, 3.693, 18.002], [10.51, 0.565, 17.588], [10.424, 8.079, 17.672], [2.874, 1.037, 12.759], [1.658, 9.949, 19.56], [4.304, 9.405, 18.678], [1.412, 0.77, 18.573], [1.226, 8.022, 13.859], [3.803, 7.86, 16.393], [7.79, 3.316, 21.55], [10.52, 3.812, 21.244], [6.635, 2.198, 20.997], [3.139, 8.527, 17.665], [2.845, 4.064, 19.426], [5.017, 2.779, 17.925], [6.235, -0.012, 17.228], [10.14, 4.768, 11.869], [4.381, 4.378, 15.374], [6.758, 6.151, 18.494], [10.598, 4.453, 17.756], [3.695, 4.736, 16.895], [10.592, 9.391, 16.736], [3.432, 8.897, 21.47], [8.774, 9.787, 16.439], [2.643, 7.356, 18.851], [6.823, 4.684, 19.292], [3.448, 3.063, 14.698], [1.003, 1.962, 19.673], [3.157, 3.368, 18.008], [1.515, 3.333, 17.34]]}, "notes_on_the_results": {"note": "This is one small cell. Its step scatters from cell to cell by 0.6 to 1.2 V, depending on the layer, so only the mean of many is a prediction. A state's shares are as the DFT code divides it among the atoms, and another division would give other shares. In 27 of the 111 cells in the mean, cutting 3 bonds or fewer would part the two films. The other 84 have a mean shift of −0.61 ± 0.08 V."}, "run_times": ["melt and quench of 2 cells with the learned potential PET-MAD, 64 runs (186 atoms): 2,496 to 8,073 s each on 4 vCPUs (AMD EPYC, Intel Xeon).", "r²SCAN relaxation, 127 runs (186 atoms): 136 to 1,476 s each on 16 vCPUs (AMD EPYC, Intel Xeon).", "HSE06 single point, 4 runs (186 atoms): 783 to 1,793 s each on 16 vCPUs (AMD EPYC, Intel Xeon)."]}